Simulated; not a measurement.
{"formula": "TlNbV2O8", "space_group": "Pnma", "property": "band gap under pressure", "method": {"name": "r²SCAN, from cells of slightly less and more volume with the shape and atoms relaxed, at 0 K", "program": "dft", "known_error": "In our tests of r²SCAN on nine mostly stiff crystals without moments, the gap's dE/d ln V was on average 1.0 eV from the measured one and its dE/dP 7 meV per GPa, though a soft crystal's error per GPa can be many times that."}, "notes": ["The slopes leave out spin–orbit coupling, which can change them.", "The remaining notes are on the crystal's structure and ground state.", "In our tests on thirteen oxides of pentavalent V, the gap in r²SCAN was from 13% narrower than the measured one to 30% wider, and more often wider."], "caution": "Some of these results are doubtful; see the notes after them.", "values": {"gap_slope_with_pressure_meV_per_GPa": null, "gap_slope_with_log_volume_eV": null, "least_direct_gap_slope_with_log_volume_eV": 0.88, "hydrostatic_bulk_modulus_GPa": 22.9}, "structure": {"cell": {"a": 14.989, "b": 5.604, "c": 8.98}, "sites": [["Tl", "4c", 0.0971, 0.25, 0.0611], ["Nb", "4c", 0.1593, 0.25, 0.5038], ["V", "4c", 0.339, 0.25, 0.2537], ["V", "4c", 0.4386, 0.25, 0.8153], ["O", "4c", 0.0356, 0.25, 0.5822], ["O", "4c", 0.2805, 0.25, 0.4227], ["O", "4c", 0.445, 0.25, 0.2865], ["O", "4c", 0.4597, 0.25, 0.6367], ["O", "8d", 0.1237, 0.0043, 0.357], ["O", "8d", 0.1893, 0.0013, 0.6505]], "relaxed_in": "r²SCAN", "starting_structure": "a calculated one from the Materials Project"}, "ground_state": {"method": "r²SCAN", "program": "dft", "energy_above_hull_meV_per_atom": 0, "band_gap_eV": 2.82, "band_gap_with_spin_orbit_eV": 2.81, "magnetic_order": "none"}, "notes_on_the_results": {"notes": ["With 2% less and more volume (steps of 0.02 in ln V), and the shape and atoms relaxed, the pressure changes by +0.51 and −0.41 GPa, which is a bulk modulus of 22.9 GPa. Each 1% of volume changes a by 0.61%, b by 0.06% and c by 0.32%.", "The r²SCAN gap changes by −21 meV when squeezed and by +12 meV when stretched. Those make no single slope, as the top of the valence bands moves to another k-point when stretched. The squeezed side alone gives a dE/d ln V of 1.06 eV and the stretched side 0.59, and neither counts as a result.", "The least direct gap changes by −21 meV when squeezed and by +14 meV when stretched, so its dE/d ln V is 0.88 eV and its dE/dP is −38.5 meV per GPa.", "A slope of under 1 eV in the volume is within the method's error, so even its sign is unsure."]}, "run_times": {"this_property": ["r²SCAN relaxation in a fixed cell, 6 runs (48 atoms, 60 k-points): from 28 s (1 step) to 2.0 min (10 steps) on 16 vCPUs (Intel Xeon), summing to 7.3 min.", "r²SCAN single point with band energies, 3 runs (48 atoms, 12 k-points): from 21 s (bands at 27 k-points) to 36 s (bands at 38 k-points) on 16 vCPUs (Intel Xeon), summing to 89 s.", "Together these used 2.3 vCPU-hours."]}}